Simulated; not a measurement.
{"formula": "TlNO3", "space_group": "Pnma", "property": "band gap under pressure", "method": {"name": "r²SCAN, from cells of slightly less and more volume with the shape and atoms relaxed, at 0 K", "program": "dft", "known_error": "In our tests of r²SCAN on nine mostly stiff crystals without moments, the gap's dE/d ln V was on average 1.0 eV from the measured one and its dE/dP 7 meV per GPa, though a soft crystal's error per GPa can be many times that."}, "notes": ["The slopes leave out spin–orbit coupling, which can change them.", "The remaining notes are on the crystal's structure and ground state.", "The gap in r²SCAN is typically 20 to 30% too narrow, by our tests."], "caution": "Some of these results are doubtful; see the notes after them.", "structure": {"cell": {"a": 12.215, "b": 7.941, "c": 6.21}, "sites": [["Tl", "8d", 0.1261, 0.0047, 0.2094], ["N", "4c", 0.109, 0.25, 0.7367], ["N", "4c", 0.3608, 0.25, 0.1641], ["O", "4c", 0.0384, 0.25, 0.8866], ["O", "4c", 0.2917, 0.25, 0.011], ["O", "4c", 0.3265, 0.25, 0.3529], ["O", "4c", 0.4604, 0.25, 0.1201], ["O", "8d", 0.1428, 0.1128, 0.6655]], "relaxed_in": "r²SCAN", "starting_structure": "a measured one from the Crystallography Open Database"}, "values": {"gap_slope_with_pressure_meV_per_GPa": -19.8, "gap_slope_with_log_volume_eV": 0.57, "least_direct_gap_slope_with_log_volume_eV": 0.53, "hydrostatic_bulk_modulus_GPa": 28.5}, "measured": ["Measured: bulk modulus 23.5 GPa."], "ground_state": {"method": "r²SCAN", "program": "dft", "energy_above_hull_meV_per_atom": 0, "band_gap_eV": 3.35, "band_gap_with_spin_orbit_eV": 3.25, "magnetic_order": "none"}, "notes_on_the_results": {"notes": ["With 2% less and more volume (steps of 0.02 in ln V), and the shape and atoms relaxed, the pressure changes by +0.60 and −0.54 GPa, which is a bulk modulus of 28.5 GPa. Each 1% of volume changes a by 0.29%, b by 0.36% and c by 0.35%.", "The r²SCAN gap changes by −14 meV when squeezed and by +9 meV when stretched, so dE/d ln V is 0.57 eV and dE/dP is −19.8 meV per GPa.", "The least direct gap changes by −13 meV when squeezed and by +8 meV when stretched, so its dE/d ln V is 0.53 eV and its dE/dP is −18.6 meV per GPa. The two sides differ, so that slope is rough.", "A slope of under 1 eV in the volume is within the method's error, so even its sign is unsure."]}, "run_times": {"this_property": ["r²SCAN relaxation in a fixed cell, 6 runs (40 atoms, 72 k-points): from 16 s (1 step) to 46 s (6 steps) on 16 vCPUs (AMD EPYC), summing to 3.1 min.", "r²SCAN single point with band energies, 3 runs (40 atoms, 18 k-points, bands at 35 k-points): 17 to 20 s each on 16 vCPUs (AMD EPYC), summing to 57 s.", "Together these used 66 vCPU-minutes."]}}